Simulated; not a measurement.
{"formula": "Y5Ni2Au2", "space_group": "Cmce", "property": "Bader charges", "method": {"name": "r²SCAN, with Bader's analysis of the density", "program": "our DFT code", "known_error": "In our tests on over 100 crystals, our DFT code's and VASP's mean charges of an element differed by 0.01 e in the median, and by about 0.3 e at most, in perchlorates, where our DFT code's match a calculation with all the electrons."}, "notes": ["Sites are numbered by element in the order of the structure's list, and are given only where an element's atoms differ by 0.05 e or more.", "A Bader charge is not an oxidation state: in a salt it's usually smaller, and in an alloy it also counts how the atoms share the space.", "Our own script averages the atoms' charges, and gives any maximum of the density on a bond between two like atoms of a non-metal or metalloid to those atoms.", "Electrons between the atoms, as in an electride, count as an atom's unless the density has a maximum there.", "The values leave out spin–orbit coupling."], "values": {"mean_charges_e": {"Y": 1.56, "Ni": -1.84, "Au": -2.05}, "charges_of_unlike_sites_e": {"Y1": 1.37, "Y2": 1.6}, "mean_basin_volumes_Å3": {"Y": 17.0, "Ni": 26.6, "Au": 35.4}}, "structure": {"cell": {"a": 15.656, "b": 7.249, "c": 7.371}, "sites": [["Y", "4a", 0, 0, 0], ["Y", "16g", 0.1333, 0.1765, 0.3238], ["Ni", "8f", 0, 0.1107, 0.612], ["Au", "8d", 0.2099, 0, 0]], "relaxed_in": "r²SCAN", "starting_structure": "a calculated one from the Alexandria database"}, "ground_state": {"method": "r²SCAN", "program": "our DFT code", "energy_above_hull_meV_per_atom": 58, "magnetic_order": "none"}, "run_times": {"this_property": ["Our DFT code, r²SCAN single point with Bader charges (18 atoms, 240 k-points): 38 s on 16 vCPUs (Intel Xeon)."]}}